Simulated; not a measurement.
{"material": "amorphous SiO₂/largely crystalline HfO₂ with an oxide layer of 75% Ce and 25% Ta", "family": "dipole layers between amorphous silica and largely crystalline hafnia", "design": {"dopant": "Ce", "codopant": "Ta", "share": 25}, "added_cations_1e14_per_cm2": {"Ce": 5.44, "Ta": 1.81}, "method": "Learned potentials made this structure. NEP89 quenched the two films, and PET-MAD relaxed them, and then, with every mass set to 25 u, melted the middle of the stack at 5000 K, held it at 3200 K for 4.5 ps, cooled it to 1400 K in 9 ps and then to 100 K, and relaxed it. r²SCAN at 500 eV (PAW, Γ point, dipole correction) then relaxed it for up to 12 steps, towards 0.12 eV/Å. Atoms tagged 0 stayed where the potentials put them, and those tagged 2 moved as one body. The undoped stacks' and crystalline oxides' values were calculated beforehand in the DFT code, with the same PAW files. A threshold shift is the vacuum step of a blank, which is the same stack with a layer of HfO₂, less this stack's.", "check_against_measurements": "This method missed its check: for six elements, differences between mean shifts were 0.32 V off, where 0.25 was allowed and predicting no change gives 0.44. That supports a large change's direction, and not its size. The other quantities are unchecked. No measured shift was compared for Ce.", "limits": "There is no silicon channel, gate metal or fixed charge, and the layer was put at the interface by hand. The potentials have no explicit long-range electrostatics. PET-MAD's energies favour large dipoles more than r²SCAN's do, so it probably exaggerates differences between layers. The slab's free faces can set its gap. The melt's height is fixed by an assumed volume for each oxide, which the added thickness mostly repeats.", "note": "This is one small glass. Its step scatters from glass to glass by 0.6 to 1.2 V, depending on the layer, so only the mean of many is a prediction. A state's shares are as the DFT code divides it among the atoms, and another division would give other shares.", "zero_of_the_shifts": "The blank only adds HfO₂ to HfO₂, which should shift nothing, yet its vacuum step lies 0.26 ± 0.05 V from that of the stack with no layer, for an unknown cause. So the zero of these shifts is unsure by about that much, and those from the blank were mostly more negative than the measured ones.", "threshold_shift_of_all_cells_V": {"mean": -0.373, "standard_error": 0.055, "cells": 120, "mean_from_the_stack_with_no_layer": -0.098}, "left_out_of_the_mean_because": "the gap was under 0.2 eV", "r2SCAN": {"vacuum_step_hafnia_less_silica_eV": 0.038, "slab_gap_eV": 0.109, "highest_filled_state_shares": {"O": 0.96, "Si": 0.0, "Hf": 0.04, "Ce": 0.0, "Ta": 0.0}, "lowest_empty_state_shares": {"O": 0.03, "Si": 0.0, "Hf": 0.0, "Ce": 0.97, "Ta": 0.0}, "threshold_shift_V": -0.585, "largest_force_left_eV_per_angstrom": 0.101, "dopants": {"Ce": {"effective_coordination_number": 5.34, "oxygen_bond_angstrom": 2.25, "share_of_its_oxygens_on_Si": 0.38, "share_of_its_oxygens_on_Hf": 0.62}, "Ta": {"effective_coordination_number": 5.03, "oxygen_bond_angstrom": 1.949, "share_of_its_oxygens_on_Si": 0.08, "share_of_its_oxygens_on_Hf": 0.67}}, "Si_O_Si_bridges": 42, "oxygens_on_one_Si": 12, "O_O_bonds": 0}, "structure_from_the_learned_potentials": {"cell_angstrom": [10.5, 10.5, 30.0], "elements": "O O Si Si O O O O O Si O O O Si Si Si O O Si O Si O O Si O Si O Si O O O O O O O Si Si O Si O Si Si Si O O O Si Si O Si O O O O Si O O Si O O O O O O Si O O O O O Si O Hf O O O O Hf Hf Hf O O O O O Hf O Hf O Hf O O O O Hf Hf O O Hf O O O Hf Hf Hf O O O O Hf O O Hf O O Hf Hf O O O O O O O O Hf O Hf O O O O Hf O O O Hf Hf O Hf O O Hf O O Ce O Ce O O Ce O O Ce O O O O O Ta O Ce O O O Ta O O Ce", "tags": "0101110001010011111010110011101101100000001000010100000110111011010100112212122211112121211122221212111212221122211211221221111211121221222112121111111111111111111111111", "positions_angstrom": [[4.548, 9.423, 6.524], [9.631, 3.637, 9.649], [1.286, 8.733, 9.133], [2.44, 1.838, 9.513], [5.742, 10.292, 15.269], [10.158, 2.417, 13.865], [8.358, 1.677, 8.694], [8.595, 7.397, 7.987], [8.01, 4.345, 7.799], [4.375, 6.026, 10.529], [7.079, 8.586, 6.034], [2.015, 3.506, 12.918], [4.397, 6.359, 8.911], [4.321, 5.8, 7.414], [5.448, 8.461, 11.792], [4.785, 9.06, 14.827], [8.917, 8.648, 10.38], [7.182, 1.848, 14.094], [9.38, 4.715, 10.823], [0.946, 1.65, 8.676], [9.363, 7.397, 9.423], [2.76, 8.645, 8.445], [6.034, 1.45, 9.994], [5.648, 2.142, 13.614], [8.089, 6.135, 5.808], [7.242, 4.876, 6.455], [6.936, 7.911, 11.92], [4.924, 0.737, 10.93], [5.312, 9.682, 10.765], [6.336, 0.711, 5.552], [4.29, 7.45, 11.28], [3.049, 5.274, 11.1], [6.229, 2.314, 7.591], [5.784, 5.389, 11.052], [5.692, 3.467, 12.667], [0.662, 1.818, 7.065], [0.393, 9.435, 6.458], [3.767, 2.085, 8.526], [6.037, 2.273, 5.994], [2.039, 2.406, 6.489], [8.977, 3.139, 8.263], [6.831, 1.205, 8.592], [1.226, 2.201, 13.583], [0.237, 0.528, 6.159], [6.647, 10.227, 7.971], [4.456, 2.57, 5.853], [3.451, 2.866, 7.108], [8.474, 8.537, 11.968], [1.895, 8.942, 6.016], [1.851, 4.241, 11.47], [9.952, 2.892, 6.98], [6.951, 3.549, 5.482], [3.434, 4.455, 7.391], [9.718, 8.455, 5.865], [8.378, 7.651, 6.4], [3.31, 0.863, 10.535], [2.0, 3.119, 10.341], [3.227, 8.516, 6.871], [8.427, 9.891, 12.847], [0.358, 4.878, 11.489], [4.777, 8.914, 13.189], [3.613, 6.975, 6.544], [8.991, 2.545, 16.385], [5.018, 1.091, 12.506], [6.135, 9.835, 6.474], [8.852, 6.073, 10.17], [0.512, 7.299, 9.31], [8.156, 4.287, 11.85], [0.296, 9.447, 8.071], [5.799, 5.492, 6.848], [6.61, 4.75, 12.321], [1.469, 9.292, 10.63], [1.544, 0.259, 22.988], [5.379, 9.013, 22.509], [6.746, 3.818, 16.157], [0.176, 0.262, 24.461], [9.989, 6.728, 19.156], [9.381, 2.008, 24.088], [1.543, 7.259, 22.987], [9.381, 9.007, 24.091], [1.054, 8.323, 14.185], [0.412, 7.124, 16.368], [3.971, 1.417, 19.564], [8.507, 1.725, 20.267], [5.424, 7.262, 24.467], [3.188, 3.574, 15.768], [8.236, 0.258, 24.516], [2.706, 3.657, 19.188], [2.656, 2.009, 22.704], [5.879, 5.521, 20.283], [6.803, 3.784, 20.895], [4.401, 3.999, 20.16], [0.176, 7.262, 24.462], [8.236, 3.759, 24.515], [4.128, 9.007, 24.092], [6.792, 7.259, 22.993], [6.725, 7.298, 20.883], [0.129, 5.514, 22.504], [7.949, 3.736, 17.91], [7.904, 2.009, 22.705], [1.547, 7.404, 20.875], [2.433, 0.161, 17.224], [1.685, 8.901, 16.302], [1.544, 3.759, 22.987], [2.732, 7.387, 19.168], [8.235, 7.258, 24.518], [5.424, 0.261, 24.466], [7.905, 5.51, 22.704], [8.491, 8.131, 15.186], [5.6, 2.19, 20.428], [7.906, 9.008, 22.705], [5.424, 3.761, 24.467], [4.128, 5.508, 24.093], [1.39, 3.993, 16.757], [6.054, 9.869, 18.564], [4.129, 2.007, 24.094], [10.487, 2.126, 20.268], [4.625, 6.956, 19.575], [0.129, 9.013, 22.504], [5.378, 5.514, 22.51], [2.068, 5.499, 18.759], [0.176, 3.76, 24.46], [2.983, 3.76, 24.515], [6.611, 2.118, 18.581], [6.681, 5.223, 18.47], [2.384, 0.155, 19.25], [4.66, 2.305, 14.895], [6.793, 0.258, 22.994], [6.436, 0.278, 20.832], [9.999, 5.374, 14.323], [6.901, 5.443, 13.767], [2.984, 0.258, 24.516], [10.38, 8.321, 20.179], [0.129, 2.014, 22.502], [2.657, 9.009, 22.701], [1.08, 0.372, 20.786], [9.38, 5.509, 24.089], [6.792, 3.759, 22.993], [5.377, 2.014, 22.509], [0.107, 5.494, 17.718], [2.982, 7.793, 17.253], [2.983, 7.258, 24.514], [5.566, 8.898, 20.274], [2.656, 5.509, 22.703], [1.5, 2.04, 18.792], [5.293, 1.019, 17.085], [9.81, 3.758, 18.785], [0.464, 1.686, 16.79], [9.474, 7.486, 12.677], [8.591, 9.275, 19.811], [2.205, 9.419, 12.631], [3.207, 9.405, 14.976], [1.964, 2.064, 15.013], [8.594, 3.776, 14.634], [10.485, 10.296, 15.851], [3.612, 9.222, 19.962], [9.852, 0.779, 18.521], [1.157, 8.924, 18.748], [8.84, 5.196, 16.739], [9.982, 7.218, 14.561], [7.688, 0.349, 17.007], [6.063, 5.849, 16.021], [1.476, 0.835, 12.758], [1.459, 3.523, 20.808], [4.18, 5.229, 15.479], [7.997, 0.351, 19.032], [3.895, 2.969, 17.467], [5.409, 7.764, 15.52], [8.268, 10.41, 14.992]]}, "structure_after_r2SCAN": {"cell_angstrom": [10.5, 10.5, 30.0], "elements": "O O Si Si O O O O O Si O O O Si Si Si O O Si O Si O O Si O Si O Si O O O O O O O Si Si O Si O Si Si Si O O O Si Si O Si O O O O Si O O Si O O O O O O Si O O O O O Si O Hf O O O O Hf Hf Hf O O O O O Hf O Hf O Hf O O O O Hf Hf O O Hf O O O Hf Hf Hf O O O O Hf O O Hf O O Hf Hf O O O O O O O O Hf O Hf O O O O Hf O O O Hf Hf O Hf O O Hf O O Ce O Ce O O Ce O O Ce O O O O O Ta O Ce O O O Ta O O Ce", "tags": "0101110001010011111010110011101101100000001000010100000110111011010100112212122211112121211122221212111212221122211211221221111211121221222112121111111111111111111111111", "positions_angstrom": [[4.548, 9.423, 6.524], [9.65, 3.669, 9.623], [1.286, 8.733, 9.133], [2.431, 1.847, 9.509], [5.752, 10.535, 15.098], [10.121, 2.495, 13.94], [8.358, 1.677, 8.694], [8.595, 7.397, 7.987], [8.01, 4.345, 7.799], [4.393, 6.05, 10.511], [7.079, 8.586, 6.034], [1.978, 3.604, 12.941], [4.397, 6.359, 8.911], [4.321, 5.8, 7.414], [5.5, 8.484, 11.703], [4.858, 9.25, 14.71], [8.898, 8.77, 10.204], [7.152, 2.036, 13.985], [9.391, 4.753, 10.789], [0.946, 1.65, 8.676], [9.366, 7.432, 9.403], [2.76, 8.645, 8.445], [6.034, 1.487, 9.983], [5.617, 2.249, 13.493], [8.089, 6.135, 5.808], [7.242, 4.876, 6.455], [6.997, 7.955, 11.781], [4.925, 0.755, 10.886], [5.298, 9.705, 10.684], [6.336, 0.711, 5.552], [4.318, 7.475, 11.257], [3.074, 5.299, 11.096], [6.229, 2.314, 7.591], [5.836, 5.448, 10.942], [5.654, 3.512, 12.471], [0.662, 1.818, 7.065], [0.393, 9.435, 6.458], [3.767, 2.085, 8.526], [6.037, 2.273, 5.994], [2.039, 2.406, 6.489], [8.977, 3.139, 8.263], [6.831, 1.205, 8.592], [1.156, 2.252, 13.522], [0.237, 0.528, 6.159], [6.647, 10.227, 7.971], [4.456, 2.57, 5.853], [3.451, 2.866, 7.108], [8.473, 8.722, 11.789], [1.895, 8.942, 6.016], [1.864, 4.288, 11.448], [9.952, 2.892, 6.98], [6.951, 3.549, 5.482], [3.434, 4.455, 7.391], [9.718, 8.455, 5.865], [8.378, 7.651, 6.4], [3.296, 0.841, 10.515], [2.029, 3.119, 10.369], [3.227, 8.516, 6.871], [8.292, 10.106, 12.586], [0.378, 4.925, 11.431], [4.887, 8.966, 13.105], [3.613, 6.975, 6.544], [8.873, 2.78, 16.391], [4.98, 1.118, 12.459], [6.135, 9.835, 6.474], [8.855, 6.132, 10.191], [0.512, 7.299, 9.31], [8.171, 4.298, 11.8], [0.296, 9.447, 8.071], [5.799, 5.492, 6.848], [6.618, 4.78, 12.21], [1.463, 9.337, 10.609], [1.5, 0.607, 22.637], [5.334, 9.361, 22.157], [6.693, 4.037, 16.017], [0.131, 0.611, 24.109], [9.971, 7.228, 18.792], [9.337, 2.357, 23.737], [1.499, 7.607, 22.635], [9.337, 9.355, 23.739], [1.163, 8.538, 13.968], [0.43, 7.416, 16.121], [3.93, 1.781, 19.235], [8.359, 2.33, 19.629], [5.38, 7.61, 24.116], [2.989, 3.861, 15.388], [8.191, 0.607, 24.165], [2.674, 3.962, 18.904], [2.611, 2.357, 22.353], [5.81, 5.875, 19.998], [6.781, 4.137, 20.516], [4.358, 4.324, 19.864], [0.132, 7.61, 24.11], [8.191, 4.108, 24.164], [4.084, 9.356, 23.74], [6.748, 7.607, 22.642], [6.685, 7.638, 20.536], [0.084, 5.863, 22.152], [7.902, 3.955, 17.879], [7.859, 2.357, 22.353], [1.449, 7.786, 20.52], [2.753, 0.424, 17.009], [1.725, 9.171, 16.11], [1.499, 4.107, 22.636], [2.681, 7.686, 18.882], [8.191, 7.606, 24.166], [5.38, 0.609, 24.114], [7.86, 5.858, 22.352], [8.506, 8.366, 14.902], [5.573, 2.545, 20.094], [7.862, 9.356, 22.353], [5.38, 4.109, 24.116], [4.083, 5.856, 23.742], [1.21, 4.255, 16.319], [5.909, 10.201, 18.211], [4.084, 2.356, 23.742], [10.423, 2.484, 19.957], [4.564, 7.282, 19.277], [0.085, 9.361, 22.153], [5.333, 5.862, 22.158], [2.009, 5.786, 18.432], [0.131, 4.108, 24.108], [2.939, 4.108, 24.164], [6.423, 2.356, 18.179], [6.6, 5.515, 18.184], [2.383, 0.478, 19.02], [4.586, 2.506, 14.719], [6.749, 0.606, 22.642], [6.44, 0.637, 20.457], [9.922, 5.632, 14.106], [6.853, 5.503, 13.64], [2.939, 0.607, 24.164], [10.366, 8.836, 19.838], [0.084, 2.362, 22.151], [2.613, 9.357, 22.349], [0.998, 0.638, 20.476], [9.336, 5.857, 23.738], [6.748, 4.108, 22.642], [5.333, 2.362, 22.158], [0.036, 5.832, 17.51], [2.995, 7.99, 16.965], [2.938, 7.607, 24.163], [5.528, 9.224, 19.959], [2.612, 5.857, 22.351], [1.465, 2.336, 18.494], [4.949, 1.298, 16.837], [9.844, 4.162, 18.62], [0.357, 1.953, 16.568], [9.61, 7.807, 12.47], [8.465, 9.617, 19.549], [2.314, 9.616, 12.531], [3.274, 9.656, 14.76], [1.975, 2.061, 14.898], [8.535, 4.03, 14.618], [10.547, 10.496, 15.647], [3.574, 9.532, 19.707], [9.878, 0.996, 18.381], [1.206, 9.304, 18.349], [8.784, 5.404, 16.556], [10.012, 7.456, 14.35], [7.845, 0.419, 16.778], [5.867, 5.972, 15.888], [1.358, 0.973, 12.568], [1.421, 3.838, 20.483], [4.024, 5.467, 15.026], [7.901, 0.657, 18.688], [3.746, 3.375, 17.116], [5.435, 8.009, 15.51], [8.283, 10.618, 14.751]]}, "run_times": ["melt and quench of 2 cells with the learned potential PET-MAD, 64 runs (169 atoms): 2,068 to 5,326 s each on 4 vCPUs (AMD EPYC, Intel Xeon).", "r²SCAN relaxation, 127 runs (169 atoms): 461 to 5,617 s each on 16 vCPUs (AMD EPYC, Intel Xeon).", "HSE06 single point, 4 runs (169 atoms): 771 to 1,297 s each on 16 vCPUs (AMD EPYC, Intel Xeon)."]}